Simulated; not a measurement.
{"formula": "K2Mn(SO4)2·2H2O", "space_group": "P-1", "property": "relaxed structure and ground state", "method": {"name": "optB88-vdW", "program": "VASP 6.6.1", "in_general": "The crystal is relaxed with density functional theory in VASP, a plane-wave PAW code, using optB88-vdW, a nonlocal van der Waals functional, with spin. DFT starts from a learned potential's guess (PET-MAD or PET-OMat) where that lies near the starting structure, and from the starting structure too where the guess goes far. A few collinear magnetic orders are tried wherever a moment survives, and the relaxation keeps the starting symmetry unless such an order lowers it. All this is at 0 K, for perfectly ordered crystals, without zero-point energy, spin–orbit coupling or a Hubbard U. VASP gives the energies, forces and stresses, and our own optimiser moves the atoms and the cell, with the stress corrected for the finite cutoff.", "caveats": ["This functional's exchange is a GGA's, which makes a magnetic insulator's gap far too narrow, or closes it. In our test rev-vdW-DF2 gave NiCl₂ 1.0 eV, where HSE06 gave 4.2."]}, "notes": ["This functional's exchange is a GGA's, which makes a magnetic insulator's gap far too narrow, or closes it. In our test rev-vdW-DF2 gave NiCl₂ 1.0 eV, where HSE06 gave 4.2."], "values": {"volume_Å3_per_atom": 11.79, "density_g_per_cm3": 2.68, "formation_energy_eV_per_atom": -1.572, "band_gap_eV": 2.52, "least_direct_gap_eV": 2.52, "magnetic_order": "antiferromagnetic", "net_spin_moment_μB_per_formula_unit": 0.0, "largest_atomic_spin_moment_μB": 4.17}, "structure": {"cell": {"a": 6.506, "b": 7.273, "c": 10.727, "alpha": 72.68, "beta": 74.3, "gamma": 70.33}, "sites": [["K", "2i", 0.2122, 0.248, 0.0989], ["K", "2i", 0.2626, 0.7338, 0.4292], ["Mn", "2i", 0.2461, 0.0323, 0.7494], ["H", "2i", 0.1628, 0.4312, 0.717], ["H", "2i", 0.2623, 0.6543, 0.8605], ["H", "2i", 0.3645, 0.6785, 0.7057], ["H", "2i", 0.3697, 0.334, 0.7934], ["S", "2i", 0.2546, 0.7726, 0.0751], ["S", "2i", 0.2681, 0.229, 0.4139], ["O", "2i", 0.0719, 0.3752, 0.3616], ["O", "2i", 0.1126, 0.8729, 0.1865], ["O", "2i", 0.1349, 0.657, 0.042], ["O", "2i", 0.1908, 0.1036, 0.5474], ["O", "2i", 0.2302, 0.7281, 0.7715], ["O", "2i", 0.2965, 0.3177, 0.7286], ["O", "2i", 0.3083, 0.9342, 0.9555], ["O", "2i", 0.3912, 0.0889, 0.3211], ["O", "2i", 0.4216, 0.3336, 0.426], ["O", "2i", 0.4664, 0.6383, 0.1172]], "relaxed_in": "optB88-vdW", "starting_structure": "a measured one from the Crystallography Open Database", "before_relaxation": {"space_group": "P-1", "cell": {"a": 6.574, "b": 7.332, "c": 10.7, "alpha": 72.89, "beta": 73.91, "gamma": 69.77}, "sites": [["K", "2i", 0.2094, 0.2512, 0.0997], ["K", "2i", 0.265, 0.734, 0.4267], ["Mn", "2i", 0.2475, 0.0274, 0.7495], ["H", "2i", 0.181, 0.409, 0.7205], ["H", "2i", 0.271, 0.668, 0.841], ["H", "2i", 0.335, 0.685, 0.718], ["H", "2i", 0.337, 0.327, 0.7836], ["S", "2i", 0.254, 0.7761, 0.0755], ["S", "2i", 0.2665, 0.2269, 0.4162], ["O", "2i", 0.0743, 0.3671, 0.363], ["O", "2i", 0.1087, 0.8808, 0.1824], ["O", "2i", 0.1417, 0.6583, 0.0441], ["O", "2i", 0.1894, 0.1053, 0.5476], ["O", "2i", 0.238, 0.7229, 0.7717], ["O", "2i", 0.2877, 0.3141, 0.7306], ["O", "2i", 0.3091, 0.9291, 0.9554], ["O", "2i", 0.3931, 0.089, 0.3244], ["O", "2i", 0.412, 0.3316, 0.4296], ["O", "2i", 0.4595, 0.6484, 0.1208]]}}, "measured": ["Measured at an unlisted temperature: a = 6.574 Å, b = 7.332 Å, c = 10.700 Å, α = 72.89°, β = 73.91° and γ = 69.77° (Zeitschrift für Kristallographie 217, 242, 2002; COD 8103745). The relaxed volume is 1.2% smaller. In the measured cell, the relaxed fractional coordinates put every atom but H within 0.09 Å of its measured place, and every H within 0.29 Å. A measured place of H is often rough, above all where it was found with X-rays, which hardly see H and put it too near the atom that it is bonded to."], "notes_on_the_results": {"notes": ["Relaxed K₂Mn(SO₄)₂·2H₂O: space group P-1, 38 atoms in the primitive cell, 11.79 Å³ per atom, 2.68 g/cm³", "Neighbours: K1 has 9 O at 2.71 to 3.04 Å. K2 has 8 O at 2.73 to 3.15 Å [1 more O at 3.44 Å]. Mn has 6 O at 2.15 to 2.22 Å [MnO₆ octahedron, angles 85 to 96°]. H1 and H2 have 1 O at 0.98 to 0.99 Å, and face 1 O at 1.89 to 1.90 Å (O–H···O 139 to 160°). H3 and H4 have 1 O at 1.00 Å, and face 1 O at 1.69 to 1.71 Å (O–H···O 163 to 170°). S1 and S2 have 4 O at 1.48 to 1.51 Å. O1, O3 and O9 have 1 S at 1.48 to 1.49 Å and 2 K at 2.73 to 3.04 Å. O2, O7 and O8 have 1 S at 1.51 Å, 1 Mn at 2.17 to 2.22 Å (S–O–Mn 130 to 134°) and 2 K at 2.71 to 2.93 Å. O4 has 1 S at 1.51 Å, 1 Mn at 2.17 Å (S–O–Mn 137°) and 2 K at 2.76 and 3.15 Å. O5 and O6 have 2 H at 0.98 to 1.00 Å (107 to 109° apart), 1 Mn at 2.15 to 2.19 Å and 1 K at 2.81 to 2.87 Å. O10 has 1 S at 1.49 Å and 1 K at 2.80 Å. The shortest K–S distance is 3.37 Å, K–Mn 3.90 Å and K–K 3.98 Å.", "DFT ends in this structure both from the starting structure and from a learned potential's guess.", "Formation energy: −1.572 eV per atom, from bcc K (space group Im-3m), antiferromagnetic γ-Mn (space group I4/mmm, not its usual form), H₂ molecules, orthorhombic S₈ (space group Fddd) and O₂ molecules.", "Magnetism: antiferromagnetic, with no net moment. Spins are opposed in all of the Mn–Mn pairs at 5.44 Å and in all at 5.54 Å. The spins form alternating (001) layers, 5.0 Å apart. The moments within atomic spheres, whose radii are about 0.4 of each atom's shortest bond and so grow with it, are Mn ±4.17 μB.", "This is the lowest state found from 11 collinear starts. On the structure relaxed from parallel spins, rougher runs with fewer k-points give the states these energies in meV per Mn, by the share of Mn–Mn pairs that are opposed: this order (all at 5.44 Å, all at 5.54 Å, none at 6.51 Å and none at 7.27 Å), −5.5; all at 5.44 Å, all at 5.54 Å, all at 6.51 Å and none at 7.27 Å, −5.3; none at 5.44 Å, all at 5.54 Å, none at 6.51 Å and none at 7.27 Å, −4.1; all at 5.44 Å, none at 5.54 Å, none at 6.51 Å and none at 7.27 Å, −4.0; parallel, 0. With the full k-points, and relaxed only where that promised a gain, this state lies 5.5 meV per Mn below parallel spins. Relaxing this order promised next to no gain, so its structure is the one to which the parallel start relaxed. The list leaves out further states, from −1.9 up.", "Band gap (optB88-vdW): 2.52 eV, direct, at the zone-boundary point k = (0.5, 0.5, 0). The conduction bands are as low at the zone-boundary point k = (0.5, 0.5, 0.5), to within 0.01 eV. Here k is in the reciprocal axes of the conventional cell."]}, "run_times": {"this_calculation": ["The learned potential PET-OMat, first guess at the structure, which DFT may not use (38 atoms): 15 s on 4 vCPUs (Intel Xeon).", "VASP, optB88-vdW single point, 21 runs (spin-polarised): from 2.2 min (38 atoms, 12 k-points, light settings) to 17 min (76 atoms, 9 k-points, light settings) on 32 vCPUs, summing to 2.7 h.", "The learned potential PET-OMat, finite-difference Hessian to precondition DFT's relaxation, 2 runs (38 atoms): 20 to 21 s each on 4 vCPUs (AMD EPYC).", "VASP, optB88-vdW relaxation, 2 runs (38 atoms, 12 k-points, spin-polarised): 23 min (7 steps) and 56 min (19 steps) on 32 vCPUs (AMD EPYC).", "VASP, optB88-vdW single point with band energies (38 atoms, 48 k-points, bands at 178 k-points, spin-polarised): 61 min on 32 vCPUs (AMD EPYC).", "Together these used 161 vCPU-hours."]}}